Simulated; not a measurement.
{"formula": "Rb2Ni2PtSe4", "space_group": "Fmmm", "property": "refractive index and optical absorption", "method": {"name": "r²SCAN+rVV10 by independent particles, moved to HSE06's gap, without excitons, local fields, phonons or spin–orbit coupling", "program": "dft", "known_error": "In our tests on 54 crystals with direct gaps over 1.2 eV, it missed the refractive index measured below the gap by 3% on average, while Abbe numbers were about a quarter too high, and absorption near the edge was often only half the measured."}, "notes": ["If p, d or f levels of Pt form a band edge, spin–orbit coupling mixes them, which can brighten a weak or forbidden transition, though not one that parity forbids, and can shrink the spread between polarisations.", "The onsets share the error of HSE06's gap. In our tests on eight compounds of Cr, Fe, Co or Ni without moments, HSE06's gap was always wider than the measured one, by 0.5 to 2.3 eV, about as much as it lay above plain r²SCAN's.", "Coordinates of k are in the reciprocal axes of the conventional cell."], "caution": "Some of these results are doubtful; see the notes after them.", "values": {"refractive_index_at_long_wavelengths": 2.64, "electronic_permittivity": 6.98, "refractive_index_at_589_nm": 3.26, "refractive_index_at_589_nm_by_polarisation": {"along a": 3.04, "along b": 3.11, "along c": 3.63}, "birefringence_at_long_wavelengths": 0.102, "birefringence_at_589_nm": 0.591, "abbe_number": null, "onset_of_direct_absorption_at_1_per_μm_eV": 2.02, "onset_above_band_gap_eV": 0.27, "onset_of_direct_absorption_at_10_per_μm_eV": 2.2, "direct_absorption_at_589_nm_per_μm": 4.9, "efficiency_of_an_ideal_solar_cell_0.5_μm_thick_by_direct_absorption_percent": 19.0}, "structure": {"cell": {"a": 6.036, "b": 11.022, "c": 13.326}, "sites": [["Rb", "8i", 0, 0, 0.3483], ["Ni", "8e", 0.25, 0.25, 0], ["Pt", "4a", 0, 0, 0], ["Se", "16m", 0, 0.1726, 0.117]], "relaxed_in": "r²SCAN+rVV10", "starting_structure": "a calculated one from the Open Quantum Materials Database"}, "ground_state": {"method": "r²SCAN+rVV10", "program": "dft", "energy_above_hull_meV_per_atom": 9, "magnetic_order": "none"}, "notes_on_the_results": {"notes": ["Every transition is moved up by 0.96 eV, which makes the least direct gap 1.98 eV, as in HSE06. The band gap in HSE06 is 1.75 eV, and without phonons nothing is absorbed between the two.", "The transition across r²SCAN+rVV10's least direct gap, at a point near k = (0.44, 1, 0), is forbidden or nearly so: its Kane energy 2|p|²/m is under 0.01 eV. The first transition at that point whose mean Kane energy is 1 eV or more lies 1.16 eV higher.", "Some polarisation reaches 1 per μm at 1.99 eV, and at 2.24 eV all of them do, a spread of 0.25 eV. By axis, it is first reached at 2.24 eV along a, 2.18 eV along b and 1.99 eV along c.", "Up to 9 eV, the mean ε₂, smoothed by 0.1 eV, has peaks of 2.5 at 2.3 eV, 7.8 at 3.2 eV, 7.9 at 4.0 eV and 7.0 at 6.0 eV.", "Light of 589 nm lies above the direct gap, so the index there is the real part of a complex one, which we haven't tested and which can change fast with the wavelength. The mean index rises by 0.1355 from 656 to 486 nm, for an Abbe number of 16.7, which doesn't count, since the crystal absorbs at or near those wavelengths.", "Sunlight (AM1.5G) offers 21.0 mA/cm² above the band gap of 1.75 eV, of which a film 500 nm thick on a mirror, with no reflection at its front, absorbs 14.3 by direct transitions. With only the radiative loss of a perfect absorber with that gap, a film's efficiency would be 19.0%.", "Spin–orbit coupling, which is left out, narrows the least direct gap by 0.07 eV, and may move the onsets by as much.", "The remaining notes are on the crystal's structure and ground state.", "At its size, the gap in r²SCAN+rVV10 is typically 20 to 40% too narrow, by our tests, and can be under half the real one."]}, "run_times": {"this_property": ["HSE06 single point with band energies (9 atoms, 5×5×5 k-mesh, bands at 11 k-points): 49 s on 16 vCPUs (Intel Xeon).", "r²SCAN+rVV10 single point with independent-particle optics (9 atoms, 160 k-points, 80-point k-mesh for the optics, 124 bands, k·p interpolation between the k-points): 2.0 min on 4 vCPUs (Intel Xeon).", "r²SCAN+rVV10 single point with independent-particle optics (9 atoms, 160 k-points, 1 k-point for the optics, 29 empty bands): 72 s on 4 vCPUs (Intel Xeon).", "Together these used 26 vCPU-minutes."]}}